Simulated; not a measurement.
{"formula": "Sr2PtAs3", "space_group": "Fmmm", "property": "plasma frequency and Fermi velocity", "method": {"name": "r²SCAN+rVV10", "program": "The DFT code and BoltzTraP2 26.3.1", "known_error": "In our tests on 28 metals, its plasma frequencies missed the measured ones by 13% in the median and were mostly too high, most of all in the magnets Fe and FeSn, at 1.7 and 2.6 times the measured."}, "notes": ["BoltzTraP2 interpolated the bands from 320 irreducible k-points. The sums over the Fermi surface are at 300 K, without spin–orbit coupling. The plasma frequency is Drude's, unscreened. All electrons are taken to have one mean free path λ, which isn't calculated. Correlations that make electrons heavier are left out."], "values": {"plasma_frequency_eV": 3.08, "rms_fermi_velocity_1e5_m_per_s": 5.28, "resistivity_times_mean_free_path_1e-16_ohm_m2": 30.1, "lowest_plasma_frequency_eV": 1.43, "highest_plasma_frequency_eV": 4.6, "resistivity_times_mean_free_path_along_best_axis_1e-16_ohm_m2": 15.3, "resistivity_times_mean_free_path_along_worst_axis_1e-16_ohm_m2": 111}, "structure": {"cell": {"a": 8.805, "b": 9.35, "c": 14.282}, "sites": [["Sr", "8f", 0.25, 0.25, 0.25], ["Sr", "8g", 0.2443, 0, 0], ["Pt", "8i", 0, 0, 0.3228], ["As", "8i", 0, 0, 0.1547], ["As", "16m", 0, 0.2214, 0.4149]], "relaxed_in": "r²SCAN+rVV10", "starting_structure": "a calculated one from the Alexandria database"}, "ground_state": {"method": "r²SCAN+rVV10", "program": "dft", "energy_above_hull_meV_per_atom": 101, "magnetic_order": "none"}, "notes_on_the_results": {"notes": ["The plasma frequency is 4.60 eV along b, 2.29 along c and 1.43 along a, with a root mean square of 3.08. On their own k-mesh, these sums have 0.32 states per eV and atom at the Fermi level.", "The resistivity times λ is 15.3 × 10⁻¹⁶ Ω m² along b, 39.5 along c and 111 along a, with a harmonic mean of 30.1."]}, "run_times": {"this_property": ["r²SCAN+rVV10 single point with band energies, 5 runs (12 atoms, 144 k-points): from 16 s (bands at 54 k-points) to 39 s (bands at 136 k-points) on 16 vCPUs, summing to 2.3 min.", "BoltzTraP2, band interpolation and Boltzmann transport, 3 runs (12 atoms, 4 bands): from 4 s (54 irreducible k-points) to 5 s (136 irreducible k-points) on 4 vCPUs (AMD EPYC), summing to 13 s.", "Together these used 38 vCPU-minutes."]}}